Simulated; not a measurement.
{"formula": "NaLiOsBr6", "space_group": "P-31c", "property": "effective masses", "method": {"name": "r²SCAN+rVV10 without spin–orbit coupling or phonons, as the bare bands' conductivity masses, averaged over each edge's carriers at 300 K", "program": "The DFT code and BoltzTraP2 26.3.1"}, "notes": ["A carrier's mass is the harmonic mean over directions.", "The distance to the next band is the least at one k-point, among the states within 0.1 eV of the edge.", "The masses are averaged over magnetic domains.", "Spin–orbit coupling on its heavy atoms can change the masses markedly.", "The moments are held in their order, which a real crystal may have lost at 300 K. Another order, even of nearly the same energy, can halve or double a heavy mass.", "The remaining notes are on the crystal's structure and ground state.", "Without a U, the gap in r²SCAN+rVV10 of a compound with moments on an open d shell can be several times too narrow.", "The magnetic orders were compared without spin–orbit coupling, which is strong on Os, and can change which is lowest.", "r²SCAN+rVV10 can choose the wrong magnetic order, or give one to a crystal that really has none."], "caution": "Some of these results are doubtful; see the notes after them.", "values": {"electron_mass_mₑ": 8.6, "electron_masses_by_direction_mₑ": {"in the ab plane": 12, "along c": 5.7}, "electron_density_of_states_mass_mₑ": 7.8, "effective_density_of_conduction_states_at_300_K_per_cm3": 5.4e+20, "distance_to_the_next_conduction_band_of_its_spin_eV": 0.0, "hole_mass_mₑ": 4.7, "hole_masses_by_direction_mₑ": {"in the ab plane": 5.8, "along c": 3.4}, "hole_density_of_states_mass_mₑ": 3.6, "effective_density_of_valence_states_at_300_K_per_cm3": 1.7e+20, "distance_to_the_next_valence_band_of_its_spin_eV": 0.0}, "structure": {"cell": {"a": 6.665, "c": 12.398}, "sites": [["Na", "2b", 0, 0, 0], ["Li", "2c", "1/3", "2/3", 0.25], ["Os", "2d", "2/3", "1/3", 0.25], ["Br", "12i", 0.0206, 0.3695, 0.6339]], "relaxed_in": "r²SCAN+rVV10", "starting_structure": "a calculated one from the Alexandria database"}, "ground_state": {"method": "r²SCAN+rVV10", "program": "dft", "energy_above_hull_meV_per_atom": 32, "magnetic_order": "antiferromagnetic"}, "notes_on_the_results": {"notes": ["The gap of these bands, 0.33 eV, is well under HSE06's, 1.33, so their edges may be other states than the real ones, or have other shapes.", "The magnetic cell is twice as large as the crystal's primitive cell. That folds the bands, so the next band can be the same one, brought from another wavevector.", "The remaining notes are on the crystal's structure and ground state.", "In its magnetic order, a distortion strains the crystal by up to 0.3% and shifts atoms by up to 0.02 Å, which is averaged out in the structure that is given.", "The ground state's band edges weren't searched for again with spin–orbit coupling, so its gap with that may be too wide.", "By the formula's charges, its Os has four 5d electrons, and in an octahedron spin–orbit coupling usually leaves such an ion with no moment (J = 0). So the real crystal may well have no moments on Os, and no order of them. In our tests K₂OsBr₆ and Ba₂YIrO₆ kept their moments even with the coupling, though both are really non-magnetic (Warzanowski et al., doi:10.1103/PhysRevB.108.125120, 2023; and Hammerath et al., arXiv:1707.06027, 2017)."], "on_the_method": {"known_error": "We have no test on magnets or on bands as narrow as its electrons' and holes', whose masses depend strongly on the functional, and whose real carriers often hop as small polarons."}}, "run_times": {"this_property": ["r²SCAN+rVV10 single point with band energies, 7 runs (36 atoms, 54 k-points, spin-polarised): from 74 s (bands at 31 k-points) to 6.0 min (bands at 160 k-points) on 16 vCPUs (Intel Xeon), summing to 31 min.", "BoltzTraP2, band interpolation and Boltzmann transport (36 atoms, 14 bands, 392 irreducible k-points): 5 s on 4 vCPUs (AMD EPYC).", "Together these used 8.2 vCPU-hours."]}}